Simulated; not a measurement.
{"formula": "Ti2Nb", "space_group": "P2_1/m", "property": "electric field gradients and quadrupole couplings", "method": {"name": "r²SCAN", "program": "dft", "known_error": "In our tests on 74 crystals, none a known magnet or with a U, 83 quadrupole couplings lay typically 10% from the measured ones, but small ones can be far off, and in four salts with nearly degenerate d orbitals Fe's Mössbauer splittings were mostly 1.6 to 3 times too large."}, "notes": ["The gradients are for atoms at rest. Vzz is the tensor's principal value of largest size. A coupling is the size of eQVzz/h, for the isotope's tabulated quadrupole moment Q (Stone, IAEA, INDC(NDS)-0833, 2021). A site's number counts its element's sites in the structure's order.", "The gradients are those of the magnetic state, whose order, uneven filling of the orbitals or slight distortion can give a site a gradient or an asymmetry that the structure's symmetry forbids. Where it makes a site's atoms differ, the largest is given. An NQR line leaves out the hyperfine field of that order, which would split it."], "caution": "Some of these results are doubtful; see the notes after them.", "values": {"sites": {"Ti1": {"Vzz_1e21_V_per_m2": -1.37, "asymmetry": 0.36, "isotope": "49Ti", "quadrupole_coupling_size_MHz": 8.16, "highest_NQR_line_MHz": 1.73}, "Ti2": {"Vzz_1e21_V_per_m2": -0.8, "asymmetry": 0.66, "isotope": "49Ti", "quadrupole_coupling_size_MHz": 4.79, "highest_NQR_line_MHz": 0.98}, "Ti3": {"Vzz_1e21_V_per_m2": 1.49, "asymmetry": 0.71, "isotope": "49Ti", "quadrupole_coupling_size_MHz": 8.92, "highest_NQR_line_MHz": 1.81}, "Ti4": {"Vzz_1e21_V_per_m2": 1.72, "asymmetry": 0.29, "isotope": "49Ti", "quadrupole_coupling_size_MHz": 10.3, "highest_NQR_line_MHz": 2.18}, "Ti5": {"Vzz_1e21_V_per_m2": -0.96, "asymmetry": 0.57, "isotope": "49Ti", "quadrupole_coupling_size_MHz": 5.74, "highest_NQR_line_MHz": 1.19}, "Ti6": {"Vzz_1e21_V_per_m2": -1.91, "asymmetry": 0.74, "isotope": "49Ti", "quadrupole_coupling_size_MHz": 11.4, "highest_NQR_line_MHz": 2.31}, "Ti7": {"Vzz_1e21_V_per_m2": -1.55, "asymmetry": 0.76, "isotope": "49Ti", "quadrupole_coupling_size_MHz": 9.24, "highest_NQR_line_MHz": 1.86}, "Ti8": {"Vzz_1e21_V_per_m2": -1.24, "asymmetry": 0.23, "isotope": "49Ti", "quadrupole_coupling_size_MHz": 7.43, "highest_NQR_line_MHz": 1.58}, "Nb1": {"Vzz_1e21_V_per_m2": -1.08, "asymmetry": 0.41, "Vzz_axis": "towards a neighbouring Ti", "isotope": "93Nb", "quadrupole_coupling_size_MHz": 8.39, "highest_NQR_line_MHz": 1.38}, "Nb2": {"Vzz_1e21_V_per_m2": -2.11, "asymmetry": 0.48, "Vzz_axis": "at 74° to its shortest bond (to Ti)", "isotope": "93Nb", "quadrupole_coupling_size_MHz": 16.3, "highest_NQR_line_MHz": 2.67}, "Nb3": {"Vzz_1e21_V_per_m2": -4.35, "asymmetry": 0.81, "Vzz_axis": "at 83° to its shortest bond (to Ti)", "isotope": "93Nb", "quadrupole_coupling_size_MHz": 33.7, "highest_NQR_line_MHz": 5.3}, "Nb4": {"Vzz_1e21_V_per_m2": -2.99, "asymmetry": 0.46, "Vzz_axis": "at 90° to its shortest bond (to Ti)", "isotope": "93Nb", "quadrupole_coupling_size_MHz": 23.1, "highest_NQR_line_MHz": 3.79}}}, "structure": {"cell": {"a": 8.447, "b": 4.555, "c": 11.49, "beta": 107.91}, "sites": [["Ti", "2e", 0.0722, 0.25, 0.4668], ["Ti", "2e", 0.0776, 0.25, 0.9721], ["Ti", "2e", 0.4037, 0.25, 0.8664], ["Ti", "2e", 0.4092, 0.25, 0.36], ["Ti", "2e", 0.4072, 0.25, 0.614], ["Ti", "2e", 0.4144, 0.25, 0.1123], ["Ti", "2e", 0.7319, 0.25, 0.5564], ["Ti", "2e", 0.7341, 0.25, 0.8086], ["Nb", "2e", 0.0706, 0.25, 0.718], ["Nb", "2e", 0.0803, 0.25, 0.2246], ["Nb", "2e", 0.7443, 0.25, 0.0592], ["Nb", "2e", 0.7454, 0.25, 0.3119]], "relaxed_in": "r²SCAN", "starting_structure": "a calculated one from the Open Quantum Materials Database"}, "ground_state": {"method": "r²SCAN", "program": "dft", "energy_above_hull_meV_per_atom": 60, "magnetic_order": "ferrimagnetic", "kind_of_order_is_decided_in_this_method": false}, "notes_on_the_results": {"notes": ["By Löwdin's projections, Nb2's d orbitals hold 4.58 electrons, and dxy + dx²−y² − (dxz + dyz)/2 − dz² is −0.02, with z along the axis of Vzz; Nb3's d orbitals hold 4.57 electrons, and dxy + dx²−y² − (dxz + dyz)/2 − dz² is +0.06, with z along the axis of Vzz; Nb4's d orbitals hold 4.52 electrons, and dxy + dx²−y² − (dxz + dyz)/2 − dz² is −0.03, with z along the axis of Vzz. These counts move charge from anions to cations, so they compare only between sites with like neighbours, and to about 0.03 electron. A positive imbalance makes Vzz more positive, but uneven p orbitals, which aren't counted, often outweigh it.", "At Ti1, Ti2, Ti3, Ti4, Ti5, Ti6, Ti7 and Ti8, a coarser mesh of k-points may change the gradient by up to a quarter, or by 0.04 × 10²¹ V/m² where it is small.", "Where the asymmetry is near 1, Vzz's sign and axis say little.", "The remaining notes are on the crystal's structure and ground state.", "DFT often gives a metal weak moments that the real one lacks, so this one's may not be real."]}, "run_times": {"this_property": ["r²SCAN single point with electric field gradients, 2 runs (24 atoms, spin-polarised): 1.9 min (210 k-points) and 6.1 min (480 k-points) on 16 vCPUs.", "r²SCAN single point (24 atoms, 216 k-points, spin-polarised): 2.2 min on 16 vCPUs (AMD EPYC).", "Together these used 2.7 vCPU-hours."]}}